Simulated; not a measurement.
{"formula": "C3H5N5O6", "space_group": "P-1", "property": "refractive index and optical absorption", "method": {"name": "r²SCAN+rVV10 by independent particles, moved to HSE06's gap, without excitons, local fields, phonons or spin–orbit coupling", "program": "dft", "known_error": "In our tests on three crystals of molecules or rare-gas atoms the refractive index was 6 to 9% too high, partly because their relaxed cells are denser than the measured ones."}, "notes": ["Local fields, which are strong in a molecule or a molecular ion, would lower the index most along its bonds, and can halve the birefringence, though they hardly changed a carbonate's.", "The onsets rest on HSE06's gap, which is too narrow in such crystals, and leave out excitons, which lower a real edge and so take back much of that error, or reverse it. In our two tests, that gap lay 0.3 and 0.4 eV above the measured edge of absorption.", "Coordinates of k are in the reciprocal axes of the conventional cell.", "The remaining notes are on the crystal's structure and ground state.", "In a crystal of molecules, the gap in r²SCAN+rVV10 was typically 35 to 45% narrower than by G₀W₀ in our tests."], "values": {"refractive_index_at_long_wavelengths": 1.8, "electronic_permittivity": 3.24, "refractive_index_at_589_nm": 1.88, "refractive_index_at_589_nm_by_polarisation": {"at 35° from c": 1.61, "at 49° from a": 1.93, "at 54° from b": 2.06}, "birefringence_at_long_wavelengths": 0.337, "birefringence_at_589_nm": 0.459, "abbe_number": 12, "onset_of_direct_absorption_at_1_per_μm_eV": 3.69, "onset_above_band_gap_eV": 0.04, "onset_of_direct_absorption_at_10_per_μm_eV": 3.73, "direct_absorption_at_589_nm_per_μm": 0, "efficiency_of_an_ideal_solar_cell_0.5_μm_thick_by_direct_absorption_percent": 0.6}, "structure": {"cell": {"a": 6.521, "b": 7.966, "c": 8.424, "alpha": 63.09, "beta": 84.7, "gamma": 66.86}, "sites": [["C", "2i", 0.0467, 0.0063, 0.2577], ["C", "2i", 0.1547, 0.1055, 0.1044], ["C", "2i", 0.3214, 0.2853, 0.9338], ["H", "2i", 0.196, 0.4172, 0.1709], ["H", "2i", 0.2145, 0.2826, 0.4798], ["H", "2i", 0.3583, 0.4305, 0.4505], ["H", "2i", 0.4054, 0.3879, 0.8664], ["H", "2i", 0.4607, 0.2448, 0.3857], ["O", "2i", 0.08, 0.6997, 0.501], ["O", "2i", 0.1946, 0.5013, 0.2306], ["O", "2i", 0.2606, 0.7037, 0.846], ["O", "2i", 0.2789, 0.9606, 0.604], ["O", "2i", 0.309, 0.1714, 0.8623], ["O", "2i", 0.3641, 0.724, 0.3514], ["N", "2i", 0.1631, 0.8035, 0.3751], ["N", "2i", 0.1722, 0.8839, 0.7287], ["N", "2i", 0.1972, 0.0515, 0.9762], ["N", "2i", 0.2291, 0.2537, 0.0823], ["N", "2i", 0.3146, 0.3533, 0.3985]], "relaxed_in": "r²SCAN+rVV10", "starting_structure": "a measured one from the Crystallography Open Database"}, "ground_state": {"method": "r²SCAN+rVV10", "program": "dft", "energy_above_hull_meV_per_atom": 639, "magnetic_order": "none"}, "notes_on_the_results": {"notes": ["Every transition is moved up by 0.84 eV, which makes the least direct gap 3.69 eV, as in HSE06. The band gap in HSE06 is 3.64 eV, and without phonons nothing is absorbed between the two.", "The transition across r²SCAN+rVV10's least direct gap, at a point near k = (0.05, −0.45, 0.07), is weak: its Kane energy 2|p|²/m is 0.10 eV, as a mean over polarisations. No transition at that point up to 3.0 eV higher has a mean Kane energy of 1 eV. But absorption is strong just above that gap, so the transition across the least direct gap doesn't describe the edge.", "Some polarisation reaches 1 per μm at 3.69 eV, and at 3.85 eV all of them do, a spread of 0.16 eV. The first polarisation lies at 57° from b and the last at 32° from b, 88° apart.", "Up to 11 eV, the mean ε₂, smoothed by 0.1 eV, has 7 peaks, of which the lowest in energy and the most prominent are 8.1 at 3.9 eV, 3.1 at 5.4 eV, 1.7 at 7.1 eV and 2.7 at 7.9 eV."]}, "run_times": {"this_property": ["HSE06 single point with band energies (38 atoms, 36 k-points, bands at 7 k-points): 76 s on 16 vCPUs (Intel Xeon).", "r²SCAN+rVV10 single point with independent-particle optics (38 atoms, 60 k-points, 167 bands, k·p interpolation between the k-points): 45 s on 16 vCPUs (Intel Xeon).", "r²SCAN+rVV10 single point with independent-particle optics (38 atoms, 60 k-points, 1 k-point for the optics, 53 empty bands): 45 s on 16 vCPUs (Intel Xeon).", "Together these used 44 vCPU-minutes."]}}